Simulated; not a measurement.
{"formula": "EuSi", "space_group": "Cmcm", "property": "magnetic ordering temperature, exchange couplings and magnons", "method": {"name": "r²SCAN+U (U = 5.4 eV on Eu) linear response, with a classical Monte Carlo", "program": "The DFT code and UppASD 6.0.2"}, "notes": ["These values belong to the calculated collinear order, which may well not be the real one, and another order would have others.", "The spins are turned slightly, with all the electrons free to relax, and the energy is mapped on E = −Σ J e·e over pairs of unit vectors, so a positive J favours parallel spins.", "The model leaves out anisotropy, which can hold a collinear order against a small gain.", "The Curie–Weiss temperature is much rougher than an ordering temperature, and can have the wrong sign where couplings compete.", "A coupling's neighbours are the number of such pairs that an atom of its first site has, on average.", "The remaining notes are on the crystal's structure and ground state.", "r²SCAN puts Eu's filled 4f levels too high, which narrows the gap of a compound of divalent Eu or closes it, and its volume can be 5% too small.", "r²SCAN can choose the wrong magnetic order in a metal."], "caution": "Some of these results are doubtful; see the notes after them.", "values": {"curie_temperature_K": null, "mean_field_temperature_K": null, "curie_weiss_temperature_K": 92, "model_keeps_the_order": false, "magnon_bandwidth_meV": null, "mean_spins_with_what_they_induce_μB": {"Eu": 7.19}, "chief_couplings": [{"pair": "Eu–Eu", "distance_Å": 3.71, "neighbours": 2, "J_meV": 0.3}, {"pair": "Eu–Eu", "distance_Å": 3.85, "neighbours": 4, "J_meV": 4.67}, {"pair": "Eu–Eu", "distance_Å": 3.94, "neighbours": 2, "J_meV": 1.06}, {"pair": "Eu–Eu", "distance_Å": 4.58, "neighbours": 2, "J_meV": 2.03}, {"pair": "Eu–Eu", "distance_Å": 5.89, "neighbours": 4, "J_meV": -1.63}, {"pair": "Eu–Eu", "distance_Å": 5.99, "neighbours": 4, "J_meV": 0.55}, {"pair": "Eu–Eu", "distance_Å": 6.04, "neighbours": 4, "J_meV": 0.47}, {"pair": "Eu–Eu", "distance_Å": 7.87, "neighbours": 2, "J_meV": 0.49}]}, "structure": {"cell": {"a": 4.577, "b": 11.075, "c": 3.937}, "sites": [["Eu", "4c", 0, 0.1419, 0.25], ["Si", "4c", 0, 0.4345, 0.25]], "relaxed_in": "r²SCAN", "starting_structure": "a calculated one from the Materials Project"}, "measured": ["The measured Néel temperature is 62 K, by neutron diffraction, on a single crystal (Cheng et al., Nature, 2026)."], "ground_state": {"method": "r²SCAN", "program": "dft", "energy_above_hull_meV_per_atom": 0, "magnetic_order": "ferromagnetic"}, "notes_on_the_results": {"notes": ["Europium's couplings are weak, so they can be sensitive to the PAW data, to the U, and to the orbitals on which that acts, which here are orthogonalised pseudo-atomic ones.", "In this calculation it is a metal.", "All of one atom's couplings add up to: Eu +23.9 meV. The model fades them out between 12 and 24 Å, and each sum is of the faded ones, though the chief couplings are given whole.", "Cooled in UppASD, the model ends in another collinear order, 6.8 meV per spin below this order. That gain is 36.2% of the cooled state's energy. In that state the Eu–Eu pairs at 5.89 Å that are parallel in this order have a mean cosine of −1.00, and the Eu–Eu pairs at 5.99 Å that are parallel in this order have a mean cosine of −1.00.", "In a classical Monte Carlo (UppASD) the cooled state orders at 119 K, against 145 K in mean field. Since that state isn't the collinear order that was calculated, neither of its temperatures is given as a value. Couplings from small turns may not hold so far from the calculated order, so they suggest only that turning some spins would lower it.", "The response is on a k-mesh of 972 points, with a smearing of 0.1 eV.", "A metal's distant couplings converge slowly. In our test on 142 metals of up to 16 atoms, by the force theorem, a k-mesh 1.5 times as fine, with the couplings faded out by 36 Å, changed the mean-field temperature by a median 1%. It changed those stiffnesses and magnon speeds that we would give as values by a median 3%, and one in ten by over 14%, and it reversed the order's stability against small turns in 9 of the metals."]}, "run_times": {"this_property": ["r²SCAN+U single point (4 atoms, 144 k-points, spin-polarised, light settings): 8 s on 4 vCPUs (AMD EPYC).", "r²SCAN+U single point with exchange couplings (4 atoms, 972 k-points, spin-polarised): 12 min on 8 vCPUs (Intel Xeon).", "UppASD, classical Heisenberg Monte Carlo temperature scan with the model's ground state (2 spins and 1,168 couplings per cell, supercells of some thousands of spins): 9.2 min on 2 vCPUs (AMD EPYC).", "Together these used 1.9 vCPU-hours."]}}